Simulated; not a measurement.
{"formula": "Mg2P2O7", "space_group": "C2/m", "property": "spin–orbit splittings at the band edges", "method": {"name": "r²SCAN with spin–orbit coupling", "program": "dft", "known_error": "In our tests on 11 semiconductors with no atom heavier than tellurium, r²SCAN's split-off energies were typically 5% under the measured ones (in Carrier and Wei, arXiv:cond-mat/0403409), while its gaps are usually too narrow, and its spin splittings have had only one test against measurement (Sakano et al., arXiv:1205.3005)."}, "notes": ["The bands, and so the gap, were made self-consistent with spin–orbit coupling, with no atom moved.", "The crystal has an inversion, which with time reversal keeps every level twofold, so no band's spins are split.", "Coordinates of k are in the reciprocal axes of the conventional cell.", "The remaining notes are on the crystal's structure and ground state.", "The gap in r²SCAN is typically 20 to 30% too narrow, by our tests."], "values": {"r²SCAN_gap_without_the_coupling_eV": 6.33, "r²SCAN_gap_with_the_coupling_eV": 6.33, "valence_top_at": "zone-boundary point k = (0, 0, 0.5)", "conduction_bottom_at": "Γ", "valence_spin_splitting_meV": 0, "valence_spin_splitting_coefficient_α_eV_Å": 0, "conduction_spin_splitting_meV": 0, "conduction_spin_splitting_coefficient_α_eV_Å": 0}, "structure": {"cell": {"a": 6.462, "b": 8.288, "c": 4.507, "beta": 103.67}, "sites": [["Mg", "4g", 0, 0.3121, 0], ["P", "4i", 0.2198, 0, 0.4065], ["O", "2c", 0, 0, 0.5], ["O", "4i", 0.3812, 0, 0.7131], ["O", "8j", 0.2264, 0.1524, 0.2203]], "relaxed_in": "r²SCAN", "starting_structure": "a calculated one from the Materials Project"}, "ground_state": {"method": "r²SCAN", "program": "dft", "energy_above_hull_meV_per_atom": 0, "magnetic_order": "none"}, "notes_on_the_results": {"notes": ["Without the coupling, neither edge is a threefold level that lies clear of the other bands, so no split-off energy is given."]}, "run_times": {"this_property": ["r²SCAN+SOC single point with band energies (11 atoms, 80 k-points, with a search for the band edges): 43 s on 16 vCPUs (Intel Xeon)."]}}